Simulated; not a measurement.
{"material": "amorphous Si₉₄Zr₆ oxynitride with 91% N", "family": "silicate glasses and oxynitrides", "design": {"base": "Si", "second": "Zr", "second_percent": 6, "third": null, "third_percent": 0, "fourth": null, "fourth_percent": 0, "nitrogen": 91}, "nominal_atomic_percent": {"N": 52.68, "O": 5.21, "Si": 39.59, "Zr": 2.53}, "method": "One cell of this glass, which learned potentials quenched from the melt and DFT then relaxed. One cell's values scatter about the glass's. Springs kept the hot anions from pairing. So fast a quench leaves more disorder than a real glass has, and the composition may really crystallise or unmix. VASP then calculated the cells in r²SCAN+rVV10 at one k-point, without spin. A cell counts as relaxed if no force is over 0.15 eV/Å. A learned potential proposes how the ions follow a strain or a field, and directions in which it slides are pinned. That can leave one cell's modulus a fifth too high. The moduli are Voigt's averages, an upper bound. Neighbours are counted within 1.32 times the cation's usual distance to its three nearest anions, and their means are over the cations. The mean bond length averages each kind of bond's median. The formation energy is from the elements' crystals and molecules, whose runs had their own cutoff and k-meshes, with no correction. The electrons' responses are plain r²SCAN's. The spectrum is of independent electrons on a finer mesh, with the empty bands raised by HSE06's shift. Tauc's line is fitted where α is 30,000 to 200,000 per cm, and no gap is given where it ends well below the cells' lowest transitions. The index is at 633 nm, from ε∞ in a finite field, with that spectrum's dispersion.", "check_against_measurements": {"summary": "Against measurements on dense films and bulk glasses of oxides and oxynitrides, this method's mean error, and its root-mean-square error in a change, were: density 1% low and 5% (45 cases); Young's modulus 18% low and 21% (29 cases); index 1% high and 3% (34 cases); dielectric constant κ 3% low and 37% (76 cases); Tauc gap 13% low and 23% (31 cases, and 1 with no value). Over amorphous materials of all sorts, they were 1% high and 2% for 50 bond lengths, and 1% high and 13% for 53 coordination numbers. No formation energy or thermal conductivity was compared.", "properties": {"density": {"bar": "met", "least_change_taken_as_resolved": "12%"}, "Young's modulus": {"bar": "missed, with an error in a change of 21% (23% among films), against a bar of 11% and 64% for predicting no change", "least_change_taken_as_resolved": "26%"}, "refractive index": {"bar": "missed, with an error in a change of 4.1% among films, against a bar of 3.5% and 19% for predicting no change", "least_change_taken_as_resolved": "7%"}, "dielectric constant κ": {"bar": "missed, with an error in a change of 37% (45% among films), against a bar of 15% and 90% for predicting no change", "least_change_taken_as_resolved": "45%"}, "Tauc gap": {"bar": "missed, with an error in a change of 23%, against a bar of 9% and 39% for predicting no change", "least_change_taken_as_resolved": "26%"}, "mean bond length": {"bar": "missed, with an error in a change of 2.7% among films, against a bar of 2% and 22% for predicting no change", "least_change_taken_as_resolved": "4%"}, "mean coordination number": {"bar": "missed, with an error in a change of 13% (15% among films), against a bar of 10% and 69% for predicting no change", "least_change_taken_as_resolved": "17%"}}}, "atoms_in_the_cell": {"N": 54, "O": 5, "Si": 40, "Zr": 3}, "density_g_per_cm3": 3.312, "youngs_modulus_gpa": 229.76, "mean_coordination": 4.186, "mean_bond_length_angstrom": 1.805, "formation_energy_ev_per_atom": -1.242, "bulk_modulus_gpa": 151.684, "shear_modulus_gpa": 92.085, "failures": [], "structure_from_the_learned_potential": {"cubic_cell_side_angstrom": 10.388, "positions_angstrom": {"N": [[3.314, 10.387, 4.214], [3.855, 4.693, 8.035], [0.054, 0.67, 8.075], [5.726, 6.626, 7.897], [5.914, 10.336, 5.031], [0.84, 5.311, 3.372], [1.955, 2.12, 4.939], [0.083, 3.291, 7.192], [0.763, 2.698, 10.047], [4.115, 6.385, 5.757], [4.785, 5.219, 0.208], [7.923, 0.042, 6.783], [2.372, 4.291, 1.102], [6.782, 7.124, 5.313], [2.327, 2.296, 7.542], [8.165, 7.832, 7.742], [5.941, 5.822, 2.727], [6.075, 4.525, 5.942], [2.675, 7.191, 7.99], [8.471, 9.886, 9.51], [10.373, 5.175, 0.878], [7.12, 8.171, 2.455], [8.356, 1.972, 9.243], [9.976, 5.963, 6.239], [0.707, 8.601, 9.513], [7.213, 3.44, 3.326], [7.684, 4.395, 0.614], [6.283, 8.684, 10.037], [5.306, 10.244, 2.128], [5.548, 0.965, 10.003], [4.874, 9.645, 7.63], [4.695, 2.746, 1.77], [1.844, 1.688, 2.371], [9.888, 8.46, 2.117], [2.114, 6.938, 0.587], [8.496, 7.158, 0.157], [3.514, 9.216, 9.64], [7.46, 1.407, 1.481], [0.159, 8.563, 6.753], [7.094, 2.403, 5.898], [9.721, 2.931, 2.34], [3.355, 5.896, 2.89], [10.081, 0.534, 0.906], [1.993, 4.814, 5.945], [2.288, 9.707, 6.983], [4.748, 8.124, 3.911], [1.014, 5.4, 8.872], [1.855, 7.412, 4.836], [4.498, 7.821, 1.345], [0.742, 9.945, 4.362], [8.588, 5.793, 2.658], [4.621, 2.667, 4.59], [8.864, 4.794, 8.826], [6.313, 3.903, 8.66]], "O": [[3.591, 2.746, 9.765], [4.891, 2.294, 7.367], [9.139, 8.081, 4.742], [1.946, 9.394, 1.451], [8.36, 0.982, 4.045]], "Si": [[1.914, 5.777, 1.927], [9.938, 9.0, 3.711], [5.274, 5.342, 8.883], [8.232, 2.131, 2.83], [6.24, 3.275, 7.085], [0.435, 9.345, 0.788], [3.981, 3.716, 0.587], [8.695, 0.587, 8.185], [8.882, 5.514, 10.368], [3.51, 7.019, 4.312], [1.851, 0.79, 3.805], [0.946, 5.884, 5.056], [5.912, 8.798, 1.337], [5.654, 1.326, 1.228], [7.756, 3.566, 9.455], [1.423, 8.893, 5.66], [9.232, 7.549, 6.45], [7.361, 0.832, 5.4], [3.408, 8.785, 7.983], [10.127, 4.903, 7.686], [1.535, 3.155, 6.217], [8.451, 0.833, 0.211], [0.742, 9.519, 8.008], [6.193, 3.341, 4.706], [4.852, 9.836, 3.739], [9.91, 4.679, 2.469], [0.532, 1.975, 1.336], [7.858, 8.293, 9.378], [8.53, 7.385, 1.873], [3.087, 5.785, 6.988], [5.749, 6.125, 6.267], [3.057, 8.42, 0.693], [7.211, 4.785, 2.251], [5.149, 9.904, 9.378], [1.107, 4.342, 10.275], [3.678, 3.036, 8.218], [4.652, 6.173, 1.663], [6.271, 7.278, 3.702], [0.741, 2.175, 8.392], [1.555, 7.0, 9.326]], "Zr": [[3.852, 1.055, 5.922], [3.194, 3.232, 3.286], [6.504, 8.785, 6.672]]}}, "structure_relaxed_by_dft": {"cubic_cell_side_angstrom": 10.385, "positions_angstrom": {"N": [[3.295, 10.367, 4.237], [3.853, 4.683, 8.018], [0.064, 0.664, 8.063], [5.715, 6.629, 7.892], [5.894, 10.33, 5.038], [0.845, 5.296, 3.371], [1.954, 2.119, 4.947], [0.097, 3.293, 7.201], [0.768, 2.682, 10.048], [4.104, 6.395, 5.76], [4.776, 5.214, 0.204], [7.941, 0.036, 6.759], [2.375, 4.28, 1.109], [6.759, 7.156, 5.313], [2.337, 2.279, 7.536], [8.171, 7.83, 7.75], [5.944, 5.821, 2.726], [6.101, 4.542, 5.924], [2.676, 7.189, 8.0], [8.456, 9.9, 9.493], [10.376, 5.151, 0.875], [7.125, 8.17, 2.457], [8.354, 1.983, 9.225], [9.985, 5.959, 6.245], [0.709, 8.602, 9.515], [7.21, 3.434, 3.315], [7.681, 4.398, 0.607], [6.288, 8.686, 10.045], [5.293, 10.244, 2.129], [5.54, 0.977, 9.986], [4.876, 9.635, 7.631], [4.695, 2.738, 1.773], [1.84, 1.691, 2.382], [9.894, 8.454, 2.123], [2.108, 6.94, 0.602], [8.509, 7.162, 0.165], [3.515, 9.22, 9.648], [7.449, 1.406, 1.469], [0.183, 8.552, 6.749], [7.078, 2.396, 5.883], [9.717, 2.917, 2.338], [3.359, 5.888, 2.888], [10.065, 0.526, 0.906], [2.003, 4.81, 5.938], [2.304, 9.71, 6.97], [4.732, 8.119, 3.879], [1.017, 5.4, 8.875], [1.852, 7.411, 4.816], [4.498, 7.817, 1.338], [0.723, 9.952, 4.371], [8.593, 5.786, 2.645], [4.603, 2.68, 4.582], [8.867, 4.801, 8.826], [6.31, 3.906, 8.643]], "O": [[3.582, 2.744, 9.761], [4.893, 2.29, 7.352], [9.133, 8.081, 4.763], [1.946, 9.397, 1.458], [8.333, 0.969, 4.03]], "Si": [[1.914, 5.773, 1.926], [9.926, 8.996, 3.718], [5.262, 5.338, 8.871], [8.226, 2.124, 2.819], [6.239, 3.283, 7.066], [0.43, 9.34, 0.797], [3.981, 3.704, 0.59], [8.697, 0.599, 8.163], [8.891, 5.518, 10.369], [3.507, 7.011, 4.302], [1.838, 0.793, 3.82], [0.949, 5.88, 5.052], [5.913, 8.798, 1.346], [5.647, 1.326, 1.219], [7.752, 3.579, 9.442], [1.438, 8.901, 5.644], [9.249, 7.548, 6.464], [7.348, 0.825, 5.391], [3.405, 8.784, 7.991], [10.131, 4.904, 7.687], [1.537, 3.153, 6.219], [8.44, 0.843, 0.2], [0.747, 9.511, 8.003], [6.184, 3.346, 4.693], [4.832, 9.835, 3.741], [9.909, 4.661, 2.468], [0.534, 1.955, 1.339], [7.868, 8.299, 9.385], [8.534, 7.381, 1.883], [3.079, 5.789, 6.993], [5.737, 6.132, 6.259], [3.058, 8.421, 0.703], [7.21, 4.782, 2.245], [5.148, 9.901, 9.384], [1.119, 4.325, 10.271], [3.68, 3.029, 8.214], [4.655, 6.174, 1.658], [6.264, 7.282, 3.696], [0.743, 2.165, 8.395], [1.552, 7.0, 9.33]], "Zr": [[3.835, 1.025, 5.963], [3.184, 3.236, 3.286], [6.521, 8.777, 6.691]]}}, "run_times": ["melt and quench on the learned potential PET-MAD-S 1.6 (with VASP's single points, to correct its pressure), 6 runs (100 to 102 atoms): 6,514 to 6,930 s each on 4 vCPUs (AMD EPYC).", "r²SCAN+rVV10 relaxation in VASP, 6 runs (100 to 102 atoms): 202 to 296 s each on 16 vCPUs (AMD EPYC, Intel Xeon).", "r²SCAN response to a field in VASP, 4 runs (100 to 102 atoms): 474 to 1,541 s each on 16 vCPUs (AMD EPYC, Intel Xeon).", "r²SCAN+rVV10 force constants in VASP, 4 runs (100 to 102 atoms): 365 to 477 s each on 16 vCPUs (AMD EPYC).", "r²SCAN+rVV10 elastic constants in VASP, 6 runs (100 to 102 atoms): 622 to 1,457 s each on 16 vCPUs (AMD EPYC, Intel Xeon).", "HSE06 levels in VASP, 4 runs (100 to 102 atoms): 122 to 154 s each on 16 vCPUs (AMD EPYC, Intel Xeon).", "r²SCAN optical spectrum in VASP, 4 runs (100 to 102 atoms): 373 to 548 s each on 16 vCPUs (AMD EPYC, Intel Xeon)."]}